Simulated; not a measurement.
{"formula": "CuInZrSe2S", "space_group": "Cmcm", "property": "elastic stiffness", "method": {"name": "r²SCAN, from the stresses under strains of about 1% with the atoms relaxed, at 0 K", "program": "dft", "known_error": "In our tests of r²SCAN on semiconductors and insulators without moments, the bulk modulus was typically 6% from the measured one (167 crystals), and the shear modulus 4%, mostly too high (57). The strained cells have tetrahedra with Blöchl's correction."}, "notes": ["The constants are the independent ones, in Voigt's notation, with x along a and y in the plane of a and b.", "The first three moduli are a polycrystal's, as Hill's means of Reuss's and Voigt's bounds, and they give the sound speeds and the Debye temperature. The hydrostatic bulk modulus is a single crystal's, in the limit of zero pressure. The minimum conductivity is Cahill's estimate of what vibrations alone would carry in the same solid fully disordered, at high temperature, and isn't the crystal's.", "An elastically stable crystal can still have unstable vibrations.", "The remaining notes are on the crystal's structure and ground state.", "r²SCAN puts Cu's and Ag's filled d levels too high, so such a compound's gap is typically 0.6 to 1.1 eV too narrow, and can close."], "structure": {"cell": {"a": 3.806, "b": 14.279, "c": 9.879}, "sites": [["Cu", "4c", 0, 0.4661, 0.25], ["In", "4c", 0, 0.7334, 0.25], ["Zr", "4a", 0, 0, 0], ["Se", "8f", 0, 0.3688, 0.0506], ["S", "4c", 0, 0.0593, 0.25]], "relaxed_in": "r²SCAN", "starting_structure": "a calculated one from the Open Quantum Materials Database"}, "values": {"bulk_modulus_GPa": 41.0, "shear_modulus_GPa": 28.0, "young_modulus_GPa": 68.3, "poisson_ratio": 0.22, "elastically_stable": true, "elastic_constants_GPa": {"C11": 103, "C12": 20.0, "C13": 14.9, "C22": 55.0, "C23": 15.8, "C33": 131, "C44": 17.1, "C55": 31.2, "C66": 23.0}, "density_g_per_cm3": 5.69, "hydrostatic_bulk_modulus_GPa": 38.7, "bulk_modulus_bounds_GPa": [38.7, 43.3], "shear_modulus_bounds_GPa": [25.8, 30.1], "universal_anisotropy_index": 0.96, "bulk_over_shear_modulus": 1.47, "young_moduli_along_x_y_z_GPa": [95.0, 49.8, 125], "linear_compressibilities_along_x_y_z_per_TPa": [6.16, 14.4, 5.2], "longitudinal_sound_speed_km_per_s": 3.71, "transverse_sound_speed_km_per_s": 2.22, "mean_sound_speed_km_per_s": 2.45, "debye_temperature_K": 259, "minimum_lattice_thermal_conductivity_W_per_m_K": 0.57}, "ground_state": {"method": "r²SCAN", "program": "dft", "energy_above_hull_meV_per_atom": 48, "magnetic_order": "none"}, "run_times": {"this_property": ["r²SCAN relaxation in a fixed cell for the elastic constants, 6 runs (12 atoms, 2,268 k-points): from 87 s (6 steps) to 2.5 min (5 steps) on 16 vCPUs (AMD EPYC), summing to 11 min."]}}